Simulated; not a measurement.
{"material": "Ba₀.₅Pb₀.₅SnO₃/LaLuO₃ on BaSnO₃(001)", "family": "junctions of perovskite oxides", "design": {"substrate": "BaSnO3", "face": "001", "first": "Ba0.5Pb0.5SnO3", "second": "LaLuO3"}, "junction": "Ba₀.₅Pb₀.₅SnO₃/LaLuO₃ on BaSnO₃(001)", "structure": "perovskite", "substrate": "BaSnO₃", "face": "(001)", "method": {"program": "dft", "version": "0.2.0 for most permittivities and relaxations of superlattices", "settings": "PAW at 520 eV. Each layer is relaxed in r²SCAN as a strained bulk crystal. Its band edges are those of a dielectric-dependent hybrid, which is PBE0 with its share of exact exchange set once to the inverse of the layer's electronic permittivity in r²SCAN. r²SCAN adds the shifts from a finer k-mesh and from spin–orbit coupling. The potentials at the atoms of an r²SCAN superlattice line up the two layers, whose middles are held while the interfaces relax, and the barriers are the mean of its two interfaces'."}, "check_against_measurements": {"summary": "The barrier for holes was compared with five measured junctions (Schafranek et al., 2011; Treske et al., 2015; Baniecki et al., 2017; Kim et al., 2019; Hoffmann et al., 2026), which are too few for a verdict. Two of the five are photoemission values that their authors think 0.3 and 0.4 eV too small, and two more junctions were left out since laboratories disagree. Its mean error was 0.58 eV in a value, more than the measured values' mean size of 0.34 eV, and 0.43 eV in a change between two junctions, which beats predicting no change (0.73 eV) only through one of the five. Two barriers calculated as 1.1 eV were measured as 0.16 and 0.30 eV, and one calculated as −0.54 eV as 0.15 eV. HSE06, which hadn't been chosen beforehand, did better on the same five, with 0.37 eV in a value and 0.16 eV in a change. The barrier for electrons did worse than predicting no change, with a mean error of 1.2 eV on six junctions, whose values were derived from valence offsets and gaps, or from tunnelling fits that their authors call underestimates (Kim et al., 2017 and 2019; Cho et al., 2021). Alloys and the gaps are unchecked.", "properties": {"barrier for holes": {"bar": "missed, with too few cases, an error in a change of 0.43 eV, against a bar of 0.35 and 0.73 for predicting no change, and an error in a value of 0.58 eV, against a bar of 0.17", "least_change_taken_as_resolved": "0.75 eV"}}, "failed": {"barrier for electrons": "an error in a change of 0.83 eV, against a bar of 0.13 and 0.27 for predicting no change"}}, "warnings": "An alloy is one small ordered cell, the interfaces are undoped, and the atoms don't vibrate. Whether a layer could be grown, or would relax its strain, separate or take another structure, is untested. Each bulk layer keeps a centre of inversion, so a ferroelectric is calculated unpolarised. The superlattice's free planes can polarise. In five junctions with a titanate, barring their moves in the plane changed the r²SCAN line-up by up to 0.05 eV. Relaxed in the DFT code's r²SCAN, eleven alloys' lattice constants lay from 0.1% below to 0.8% above the interpolated ones, so an alloy's strains can be out by that much. Two B cations in equal amounts are in rock-salt order, whose gap may be far from a random alloy's. The layers share an AO plane at one interface and a BO₂ plane at the other, and the barriers are the mean of the two. Those planes leave no charge even where the cations' valences differ, so any electron gas is left out.", "definitions": "The barrier for electrons is the second layer's conduction edge less the first's, and that for holes is the first's valence edge less the second's. Of the four methods, the last is the result, and the only one that the check against measurements speaks of. The substrate only sets the lattice in the plane. Strain is positive under tension, against a lattice that in an alloy is interpolated linearly between calculated ones.", "barriers_from_the_first_layer_into_the_second_eV": {"r²SCAN": {"electrons": 3.354, "holes": -0.658}, "HSE06": {"electrons": 3.943, "holes": -0.298}, "dielectric-dependent hybrid": {"electrons": 4.025, "holes": -0.172}, "that hybrid with spin–orbit coupling": {"electrons": 4.043, "holes": -0.393}}, "calculated_alignment": "staggered (type II)", "layers": [{"material": "Ba₀.₅Pb₀.₅SnO₃", "is_an_ordered_model_of_an_alloy": true, "strains_along_the_cell_vectors_in_the_plane_percent": [0.71, 0.71], "principal_strains_in_the_plane_percent": [0.71, 0.71], "strain_along_the_growth_percent": -0.22, "mean_bonds_A": {"Sn–O": 2.069}, "mean_B_O_B_angles_degrees": {"in the plane": 171.4, "across the plane": 165.1}, "electronic_permittivity_r2scan": 4.89, "share_of_exact_exchange": 0.204, "orbitals_of_the_edges_r2scan": {"valence": {"O 2p": 0.847, "Pb 6s": 0.14}, "conduction": {"O 2s": 0.171, "O 2p": 0.172, "Sn 5s": 0.615, "Ba 6s": 0.011, "Pb 6s": 0.026}}, "gap_eV": {"r²SCAN": 1.889, "HSE06": 2.653, "dielectric-dependent hybrid": 2.961, "that hybrid with spin–orbit coupling": 2.958}, "structure_before_relaxing_A": {"symbols": ["O", "O", "O", "O", "O", "O", "O", "O", "O", "O", "O", "O", "Sn", "Sn", "Sn", "Sn", "Ba", "Pb", "Ba", "Pb"], "cell": [[5.842, 0.0, 0.0], [0.0, 5.842, 0.0], [0.0, 0.0, 8.168409]], "positions": [[1.31445, 1.60655, -0.204231], [4.23545, 1.31445, 0.204231], [1.60655, 4.52755, -0.204231], [4.52755, 4.23545, 0.204231], [0.29207, 0.0, 2.042102], [2.62893, 2.921, 2.042102], [1.31445, 1.60655, 4.288436], [4.23545, 1.31445, 3.879973], [1.60655, 4.52755, 4.288436], [4.52755, 4.23545, 3.879973], [-0.29207, 0.0, 6.126307], [3.21307, 2.921, 6.126307], [0.0, 0.0, 0.0], [2.921, 2.921, 0.0], [0.0, 0.0, 4.084205], [2.921, 2.921, 4.084205], [2.921, 0.0, 2.042102], [0.0, 2.921, 2.042102], [2.921, 0.0, 6.126307], [0.0, 2.921, 6.126307]]}, "structure_after_relaxing_A": {"symbols": ["O", "O", "O", "O", "O", "O", "O", "O", "O", "O", "O", "O", "Sn", "Sn", "Sn", "Sn", "Ba", "Pb", "Ba", "Pb"], "cell": [[5.842, 0.0, 0.0], [0.0, 5.842, 0.0], [0.0, 0.0, 8.18521]], "positions": [[1.380777, 1.540219, 8.016407], [4.305514, 1.384478, 0.001091], [1.536486, 4.457522, 8.184119], [4.461223, 4.301781, 0.168803], [0.122104, 0.238935, 2.046303], [2.681037, 2.800281, 2.046303], [1.380777, 1.540219, 4.261408], [4.305514, 1.384478, 4.091514], [1.536486, 4.457522, 4.093696], [4.461223, 4.301781, 3.923802], [5.719896, -0.238935, 6.138908], [3.160963, 3.041719, 6.138908], [-0.0, 0.0, 0.0], [2.921, 2.921, 0.0], [-0.0, 0.0, 4.092605], [2.921, 2.921, 4.092605], [2.947729, -0.026824, 2.046303], [0.13642, 2.783084, 2.046303], [2.894271, 0.026824, 6.138908], [-0.13642, 3.058916, 6.138908]]}}, {"material": "LaLuO₃", "is_an_ordered_model_of_an_alloy": false, "strains_along_the_cell_vectors_in_the_plane_percent": [-1.23, -1.23], "principal_strains_in_the_plane_percent": [-1.23, -1.23], "strain_along_the_growth_percent": 1.19, "mean_bonds_A": {"Lu–O": 2.201}, "warning": "The spin–orbit shift of a valence edge with Lu 4f in it is r²SCAN's, and is too large. In LaLuO₃ the DFT code gives 0.21 eV in r²SCAN, and 0.04 eV in the hybrid itself.", "mean_B_O_B_angles_degrees": {"in the plane": 142.5, "across the plane": 141.6}, "electronic_permittivity_r2scan": 4.37, "share_of_exact_exchange": 0.229, "orbitals_of_the_edges_r2scan": {"valence": {"O 2p": 0.665, "Lu 5p": 0.006, "Lu 4f": 0.29, "La 5p": 0.005, "La 5d": 0.025, "La 4f": 0.008}, "conduction": {"O 2p": 0.018, "Lu 5d": 0.311, "La 5d": 0.125, "La 4f": 0.546}}, "gap_eV": {"r²SCAN": 4.585, "HSE06": 6.299, "dielectric-dependent hybrid": 6.814, "that hybrid with spin–orbit coupling": 6.608}, "structure_before_relaxing_A": {"symbols": ["O", "O", "O", "O", "O", "O", "O", "O", "O", "O", "O", "O", "Lu", "Lu", "Lu", "Lu", "La", "La", "La", "La"], "cell": [[5.842, 0.0, 0.0], [0.0, 5.842, 0.0], [0.0, 0.0, 8.42756]], "positions": [[1.31445, 1.60655, -0.210691], [4.23545, 1.31445, 0.210691], [1.60655, 4.52755, -0.210691], [4.52755, 4.23545, 0.210691], [0.292097, 0.0, 2.10689], [2.628903, 2.921, 2.10689], [1.31445, 1.60655, 4.424471], [4.23545, 1.31445, 4.003089], [1.60655, 4.52755, 4.424471], [4.52755, 4.23545, 4.003089], [-0.292097, 0.0, 6.32067], [3.213097, 2.921, 6.32067], [0.0, 0.0, 0.0], [2.921, 2.921, 0.0], [0.0, 0.0, 4.21378], [2.921, 2.921, 4.21378], [2.921, 0.0, 2.10689], [0.0, 2.921, 2.10689], [2.921, 0.0, 6.32067], [0.0, 2.921, 6.32067]]}, "structure_after_relaxing_A": {"symbols": ["O", "O", "O", "O", "O", "O", "O", "O", "O", "O", "O", "O", "Lu", "Lu", "Lu", "Lu", "La", "La", "La", "La"], "cell": [[5.842, 0.0, 0.0], [0.0, 5.842, 0.0], [0.0, 0.0, 8.464541]], "positions": [[1.153194, 1.770396, 7.916285], [4.074194, 1.150604, 0.548256], [1.767806, 4.691396, 7.916285], [4.688806, 4.071604, 0.548256], [0.687268, 0.267936, 2.116135], [2.233732, 3.188936, 2.116135], [1.153194, 1.770396, 4.780526], [4.074194, 1.150604, 3.684014], [1.767806, 4.691396, 4.780526], [4.688806, 4.071604, 3.684014], [5.154732, -0.267936, 6.348405], [3.608268, 2.653064, 6.348405], [0.0, 0.0, -0.0], [2.921, 2.921, -0.0], [-0.0, 0.0, 4.23227], [2.921, 2.921, 4.23227], [3.003494, -0.259789, 2.116135], [-0.082494, 2.661211, 2.116135], [2.838506, 0.259789, 6.348405], [0.082494, 3.180789, 6.348405]]}}], "superlattice": {"thicknesses_A": {"Ba₀.₅Pb₀.₅SnO₃": 22.5, "LaLuO₃": 27.5}, "atoms_held": [1, 3, 6, 8, 11, 14, 17, 20, 23, 26, 29, 31, 34, 36, 39, 42, 45, 48, 51, 53, 56, 59, 63, 66, 70, 73, 76, 79, 82, 85, 89, 92, 95, 98, 102, 105, 108, 111, 115, 118], "structure_before_relaxing_A": {"symbols": ["O", "O", "O", "O", "O", "O", "O", "O", "O", "O", "O", "O", "O", "O", "O", "O", "O", "O", "O", "O", "O", "O", "O", "O", "O", "O", "O", "O", "O", "O", "O", "O", "O", "Sn", "Sn", "Sn", "Sn", "Sn", "Sn", "Sn", "Sn", "Sn", "Sn", "Sn", "Ba", "Ba", "Ba", "Pb", "Pb", "Pb", "Ba", "Ba", "Pb", "Pb", "Pb", "O", "O", "O", "O", "O", "O", "O", "O", "O", "O", "O", "O", "O", "O", "O", "O", "O", "O", "O", "O", "O", "O", "O", "O", "O", "O", "O", "O", "O", "O", "O", "O", "O", "O", "O", "O", "O", "O", "O", "Lu", "Lu", "Lu", "Lu", "Lu", "Lu", "Lu", "Lu", "Lu", "Lu", "Lu", "Lu", "Lu", "La", "La", "La", "La", "La", "La", "La", "La", "La", "La", "La", "La", "La"], "cell": [[5.842, 0.0, 0.0], [0.0, 5.842, 0.0], [0.0, 0.0, 50.019086]], "positions": [[1.380777, 1.540219, 49.850283], [1.380777, 1.540219, 8.016407], [1.380777, 1.540219, 16.201617], [4.305514, 1.384478, 8.186301], [4.305514, 1.384478, 16.371511], [1.536486, 4.457522, 50.017995], [1.536486, 4.457522, 8.184119], [1.536486, 4.457522, 16.369329], [4.461223, 4.301781, 8.354013], [4.461223, 4.301781, 16.539223], [0.122104, 0.238935, 2.046303], [0.122104, 0.238935, 10.231513], [0.122104, 0.238935, 18.416723], [2.681037, 2.800281, 2.046303], [2.681037, 2.800281, 10.231513], [2.681037, 2.800281, 18.416723], [1.380777, 1.540219, 4.261408], [1.380777, 1.540219, 12.446618], [1.380777, 1.540219, 20.631828], [4.305514, 1.384478, 4.091514], [4.305514, 1.384478, 12.276724], [4.305514, 1.384478, 20.461934], [1.536486, 4.457522, 4.093696], [1.536486, 4.457522, 12.278906], [1.536486, 4.457522, 20.464116], [4.461223, 4.301781, 3.923802], [4.461223, 4.301781, 12.109012], [4.461223, 4.301781, 20.294222], [5.719896, 5.603065, 6.138908], [5.719896, 5.603065, 14.324118], [3.160963, 3.041719, 6.138908], [3.160963, 3.041719, 14.324118], [3.160963, 3.041719, 22.509328], [-0.0, -0.0, -0.0], [-0.0, -0.0, 8.18521], [-0.0, -0.0, 16.37042], [2.921, 2.921, 8.18521], [2.921, 2.921, 16.37042], [-0.0, -0.0, 4.092605], [-0.0, -0.0, 12.277815], [-0.0, -0.0, 20.463025], [2.921, 2.921, 4.092605], [2.921, 2.921, 12.277815], [2.921, 2.921, 20.463025], [2.947729, 5.815176, 2.046303], [2.947729, 5.815176, 10.231513], [2.947729, 5.815176, 18.416723], [0.13642, 2.783084, 2.046303], [0.13642, 2.783084, 10.231513], [0.13642, 2.783084, 18.416723], [2.894271, 0.026824, 6.138908], [2.894271, 0.026824, 14.324118], [5.70558, 3.058916, 6.138908], [5.70558, 3.058916, 14.324118], [5.70558, 3.058916, 22.509328], [1.153194, 1.770396, 24.077207], [1.153194, 1.770396, 32.541748], [1.153194, 1.770396, 41.006289], [4.074194, 1.150604, 25.173719], [4.074194, 1.150604, 33.63826], [4.074194, 1.150604, 42.102801], [4.074194, 1.150604, 0.548256], [1.767806, 4.691396, 24.077207], [1.767806, 4.691396, 32.541748], [1.767806, 4.691396, 41.006289], [4.688806, 4.071604, 25.173719], [4.688806, 4.071604, 33.63826], [4.688806, 4.071604, 42.102801], [4.688806, 4.071604, 0.548256], [0.687268, 0.267936, 26.741598], [0.687268, 0.267936, 35.206139], [0.687268, 0.267936, 43.67068], [2.233732, 3.188936, 26.741598], [2.233732, 3.188936, 35.206139], [2.233732, 3.188936, 43.67068], [1.153194, 1.770396, 29.405989], [1.153194, 1.770396, 37.87053], [1.153194, 1.770396, 46.335071], [4.074194, 1.150604, 28.309477], [4.074194, 1.150604, 36.774018], [4.074194, 1.150604, 45.238559], [1.767806, 4.691396, 29.405989], [1.767806, 4.691396, 37.87053], [1.767806, 4.691396, 46.335071], [4.688806, 4.071604, 28.309477], [4.688806, 4.071604, 36.774018], [4.688806, 4.071604, 45.238559], [5.154732, 5.574064, 22.509327], [5.154732, 5.574064, 30.973868], [5.154732, 5.574064, 39.438409], [5.154732, 5.574064, 47.90295], [3.608268, 2.653064, 30.973868], [3.608268, 2.653064, 39.438409], [3.608268, 2.653064, 47.90295], [-0.0, -0.0, 24.625463], [-0.0, -0.0, 33.090004], [-0.0, -0.0, 41.554545], [2.921, 2.921, 24.625463], [2.921, 2.921, 33.090004], [2.921, 2.921, 41.554545], [2.921, 2.921, 0.0], [-0.0, -0.0, 28.857733], [-0.0, -0.0, 37.322274], [-0.0, -0.0, 45.786815], [2.921, 2.921, 28.857733], [2.921, 2.921, 37.322274], [2.921, 2.921, 45.786815], [3.003494, 5.582211, 26.741598], [3.003494, 5.582211, 35.206139], [3.003494, 5.582211, 43.67068], [5.759506, 2.661211, 26.741598], [5.759506, 2.661211, 35.206139], [5.759506, 2.661211, 43.67068], [2.838506, 0.259789, 22.509327], [2.838506, 0.259789, 30.973868], [2.838506, 0.259789, 39.438409], [2.838506, 0.259789, 47.90295], [0.082494, 3.180789, 30.973868], [0.082494, 3.180789, 39.438409], [0.082494, 3.180789, 47.90295]]}, "structure_after_relaxing_A": {"symbols": ["O", "O", "O", "O", "O", "O", "O", "O", "O", "O", "O", "O", "O", "O", "O", "O", "O", "O", "O", "O", "O", "O", "O", "O", "O", "O", "O", "O", "O", "O", "O", "O", "O", "Sn", "Sn", "Sn", "Sn", "Sn", "Sn", "Sn", "Sn", "Sn", "Sn", "Sn", "Ba", "Ba", "Ba", "Pb", "Pb", "Pb", "Ba", "Ba", "Pb", "Pb", "Pb", "O", "O", "O", "O", "O", "O", "O", "O", "O", "O", "O", "O", "O", "O", "O", "O", "O", "O", "O", "O", "O", "O", "O", "O", "O", "O", "O", "O", "O", "O", "O", "O", "O", "O", "O", "O", "O", "O", "O", "Lu", "Lu", "Lu", "Lu", "Lu", "Lu", "Lu", "Lu", "Lu", "Lu", "Lu", "Lu", "Lu", "La", "La", "La", "La", "La", "La", "La", "La", "La", "La", "La", "La", "La"], "cell": [[5.842, 0.0, 0.0], [0.0, 5.842, 0.0], [0.0, 0.0, 50.019086]], "positions": [[1.20675, 1.587343, 49.496373], [1.380777, 1.540219, 8.016407], [1.44284, 1.469556, 16.169468], [4.305514, 1.384478, 8.186301], [4.37857, 1.468214, 16.488731], [1.621275, 4.641423, 49.515903], [1.536486, 4.457522, 8.184119], [1.483778, 4.412845, 16.267875], [4.461223, 4.301781, 8.354013], [4.406556, 4.346352, 16.55643], [0.229433, -0.16408, 2.016292], [0.122104, 0.238935, 10.231513], [0.241703, 0.169758, 18.421539], [2.685277, 2.926117, 2.097115], [2.681037, 2.800281, 10.231513], [2.601802, 2.891783, 18.435014], [1.49667, 1.399164, 4.294745], [1.380777, 1.540219, 12.446618], [1.440119, 1.509266, 20.79457], [4.357511, 1.414611, 4.028559], [4.305514, 1.384478, 12.276724], [4.359669, 1.448985, 20.162911], [1.420581, 4.34738, 4.23725], [1.536486, 4.457522, 12.278906], [1.656687, 4.586135, 20.763455], [4.4285, 4.332837, 3.909299], [4.461223, 4.301781, 12.109012], [4.453957, 4.349118, 20.16134], [5.678489, 5.608653, 6.148059], [5.719896, 5.603065, 14.324118], [3.180463, 3.027864, 6.137875], [3.160963, 3.041719, 14.324118], [3.305566, 2.739403, 22.456493], [-0.043883, 0.006042, -0.095308], [0.0, 0.0, 8.18521], [0.010055, -0.012677, 16.375772], [2.921, 2.921, 8.18521], [2.874346, 2.9302, 16.379569], [0.013954, 0.035188, 4.094954], [0.0, 0.0, 12.277815], [-0.009744, -0.016067, 20.467883], [2.88645, 2.902104, 4.102504], [2.921, 2.921, 12.277815], [2.958316, 2.964133, 20.464473], [2.928789, 5.827261, 2.085735], [2.947729, 5.815176, 10.231513], [2.921022, 5.828212, 18.400412], [-0.045551, 3.172399, 2.149268], [0.13642, 2.783084, 10.231513], [-0.095504, 2.748292, 18.369486], [2.910099, 0.014543, 6.154967], [2.894271, 0.026824, 14.324118], [5.732824, 3.10016, 6.142482], [5.70558, 3.058916, 14.324118], [5.888653, 2.795022, 22.498328], [1.125042, 1.810229, 24.234927], [1.153194, 1.770396, 32.541748], [1.15603, 1.769376, 41.001154], [4.097673, 1.149333, 25.027933], [4.074194, 1.150604, 33.63826], [4.084334, 1.167016, 42.116667], [4.114585, 1.088953, 0.071209], [1.981855, 4.870628, 24.21338], [1.767806, 4.691396, 32.541748], [1.762251, 4.691809, 41.001479], [4.690013, 4.090011, 25.191546], [4.688806, 4.071604, 33.63826], [4.675923, 4.087516, 42.11488], [4.7511, 4.090332, 0.166359], [0.68964, 0.245647, 26.729667], [0.687268, 0.267936, 35.206139], [0.693356, 0.278052, 43.661471], [2.248841, 3.190787, 26.735101], [2.233732, 3.188936, 35.206139], [2.217083, 3.196094, 43.652768], [1.177368, 1.754264, 29.400472], [1.153194, 1.770396, 37.87053], [1.12318, 1.790046, 46.332562], [4.105299, 1.167084, 28.24992], [4.074194, 1.150604, 36.774018], [4.061597, 1.138649, 45.263794], [1.765679, 4.674697, 29.41718], [1.767806, 4.691396, 37.87053], [1.797987, 4.72321, 46.299889], [4.703362, 4.067269, 28.296448], [4.688806, 4.071604, 36.774018], [4.693, 4.064715, 45.258171], [5.360221, 5.955037, 22.448334], [5.154385, 5.574097, 30.967551], [5.154732, 5.574064, 39.438409], [5.251537, 5.61036, 47.885717], [3.617893, 2.646064, 30.969006], [3.608268, 2.653064, 39.438409], [3.525997, 2.710081, 47.848937], [0.062559, -0.064759, 24.630139], [0.0, 0.0, 33.090004], [-0.0002, 0.004418, 41.549146], [2.910956, 2.940364, 24.639008], [2.921, 2.921, 33.090004], [2.917374, 2.925014, 41.548542], [2.948372, 2.924641, -0.03589], [0.006963, -0.0089, 28.846809], [0.0, 0.0, 37.322274], [0.024035, -0.004176, 45.759278], [2.939118, 2.923751, 28.847029], [2.921, 2.921, 37.322274], [2.888401, 2.923366, 45.759887], [3.029572, 5.591771, 26.676564], [3.003494, 5.582211, 35.206139], [3.008547, 5.583317, 43.673041], [5.778259, 2.637357, 26.71598], [5.759506, 2.661211, 35.206139], [5.746023, 2.663809, 43.66991], [2.920252, 0.213397, 22.525718], [2.835473, 0.257268, 30.969904], [2.838506, 0.259789, 39.438409], [2.859887, 0.255979, 47.897541], [0.093328, 3.177711, 30.958469], [0.082494, 3.180789, 39.438409], [0.015548, 3.141158, 47.928865]]}}, "run_times": ["r²SCAN relaxation of a strained layer in the DFT code, 4 runs (20 atoms): 60 to 85 s each on 16 vCPUs (AMD EPYC).", "r²SCAN bands and permittivity of a strained layer in the DFT code, 2 runs (20 atoms): 155 to 171 s each on 16 vCPUs (AMD EPYC, Intel Xeon).", "r²SCAN, HSE06, dielectric-dependent hybrid and spin–orbit levels of a strained layer in the DFT code, 2 runs (20 atoms): 246 to 380 s each on 16 vCPUs (Intel Xeon).", "r²SCAN relaxation of the superlattice (120 atoms): 547 s on 16 vCPUs (Intel Xeon)."]}